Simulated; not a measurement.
{"formula": "NaLi2TaSe4", "space_group": "P-42m", "property": "band gap", "method": {"name": "HSE06, without phonons or spin–orbit coupling, but for the values that name the coupling", "program": "dft", "known_error": "In our tests on 150 semiconductors to which it gave 1 to 4 eV, HSE06 missed the measured gap by 0.3 eV on average, and was up to about 1 eV too narrow in ionic ones."}, "notes": ["The change that spin–orbit coupling makes to the gap is from HSE06 made self-consistent with it."], "structure": {"cell": {"a": 6.218, "c": 7.001}, "sites": [["Na", "1a", 0, 0, 0], ["Li", "2f", 0.5, 0, 0.5], ["Ta", "1c", 0, 0, 0.5], ["Se", "4n", 0.2257, 0.2257, 0.307]], "relaxed_in": "r²SCAN+rVV10", "starting_structure": "a calculated one from the Open Quantum Materials Database"}, "values": {"band_gap_eV": 3.43, "gap_type": "indirect", "valence_top_at": "R", "conduction_bottom_at": "Γ", "least_direct_gap_eV": 3.6, "least_direct_gap_at": "X", "band_gap_with_spin_orbit_eV": 3.41, "least_direct_gap_with_spin_orbit_eV": 3.57}, "ground_state": {"method": "r²SCAN+rVV10", "program": "dft", "energy_above_hull_meV_per_atom": 66, "band_gap_eV": 2.85, "band_gap_with_spin_orbit_eV": 2.82, "magnetic_order": "none"}, "run_times": {"this_property": ["HSE06 single point with band energies, 2 runs (8 atoms, bands at 2 k-points): 10 s (32 k-points) and 11 s (3×3×3 k-mesh) on 16 vCPUs.", "HSE06+SOC single point with band energies (8 atoms, 3×3×3 k-mesh, bands at 2 k-points): 39 s on 16 vCPUs (AMD EPYC).", "Together these used 16 vCPU-minutes."]}}